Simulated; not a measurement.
{"reaction": "W(CO)5(OH2) → W(CO)5 + H2O", "what": "Loss of OH2 from aquapentacarbonyltungsten as a neutral molecule, in the gas", "ligands": {"CO": "carbonyl", "OH2": "aqua"}, "about": "Each species is calculated as one uncharged molecule in vacuum, in its lowest form found, whatever its form in a real solid, liquid or vapour. Molecules are chosen to fill series, and some have never been made.", "series": ["Loss of OH2 from M(CO)5(OH2) as a neutral molecule, in the gas", "Loss of L from W(CO)5L as a neutral molecule, in the gas"], "method": {"program": "The DFT code, in Gaussian basis sets, with all electrons and scalar relativity (X2C).", "structures": "Shapes, conformers and spins were searched with the learned potential OrbMol-v2. The lowest few of each spin were then relaxed in PBE0-D3(BJ), which also gave the harmonic vibrations. That used x2c-TZVPPall on C and H, and the energies' basis on other atoms.", "energies": "Single points on those structures, each with a search for lower electronic states, in x2c-TZVPPall (quadruple zeta from K on) with added diffuse functions, and with no counterpoise correction. Open shells are unrestricted, and so is a singlet where that lowers it. Each species has the spin that is lowest in ωB97M-V, which is the main method. ωB97M(2) is a double hybrid. Its second-order term can fail badly for a partly filled d shell, above all in the first row.", "CCSD(T)": "On restricted Hartree–Fock orbitals, in x2c-TZVPPall, plus MP2's change on going to x2c-QZVPPall with added diffuse functions. Hf to Hg instead have cc-pwCVTZ-PP and cc-pwCVQZ-PP, with core potentials. The valence is correlated, with any shells just under it, and the rest is frozen. It isn't extrapolated to a complete basis.", "thermal_terms": "An ideal gas at 1 bar, of rigid rotors with PBE0-D3(BJ)'s unscaled harmonic vibrations. The entropy of modes under about 100 cm⁻¹ is damped by Grimme's formula. Only one conformer counts, so entropies and free energies of floppy molecules are rough. All the methods share these terms, and the spin–orbit shift.", "charges_and_bond_orders": "Intrinsic charges and spin populations come from the DFT code's own form of intrinsic atomic orbitals, and bond orders are Wiberg–Mayer indices in similar orbitals.", "spin_orbit_coupling": "Its shift is that of self-consistent two-component PBE0, in a triple-zeta basis with spin–orbit core potentials on heavy atoms. A light degenerate radical has its first-order lowering instead, and a free F, Cl or Br atom has its hydride's shift plus that lowering (an atom's from the DFT code's built-in PBE atom)."}, "check_against_measurements": "On 25 measured binding enthalpies of neutral ligands (mostly CO on transition metals, and amines and ethers on group 13), ωB97M-V is off by a mean of 13 kJ/mol (12%), and misses the marks that were set beforehand. Its changes between like molecules are 52% off, and 23 of the 27 clear ones have the right sign. The other methods' mean errors are PBE0-D3(BJ) 14% (a miss), r²SCAN-D4 17% (a miss), ωB97M(2) 27% (a miss), CCSD(T) 9.9% on 18. CCSD(T)'s leaves out 2 cases with a free Cu atom or opposed spins, withheld by a rule made after this check showed that such values can be far off.", "check_of_the_search": "Of 139 random reactions that were searched again, with 2.5 times the effort and other random starts, 0 of 263 species and 2 of 32 saddles came out over 4 kJ/mol lower. The largest fall in a barrier was 41 kJ/mol (13%). The reaction enthalpies moved by a mean of 0.1 kJ/mol (0.04%). That leaves out 1 whose repeat hadn't ended.", "products_less_reactants": {"enthalpy_at_298_K_kJ_per_mol": {"ωB97M-V": 85.9, "PBE0-D3(BJ)": 85.1, "r²SCAN-D4": 89.8, "ωB97M(2)": 90.9, "CCSD(T)": 86.5}, "agreement": "The 5 values agree on its sign. They span 6 kJ/mol, or 7% of ωB97M-V's.", "its_parts_kJ_per_mol": {"ωB97M-V electronic energy": 94.3, "spin–orbit shift": -0.9, "PBE0-D3(BJ) zero-point energy": -9.2, "heating to 298 K": 1.7}, "PBE0-D3(BJ)_entropy_at_298_K_J_per_mol_K": 122, "ωB97M-V_Gibbs_energy_at_1_bar_kJ_per_mol": {"298 K": 50, "500 K": 23, "700 K": -2}, "D3(BJ)_dispersion's_part_of_PBE0's_value_kJ_per_mol": 8.4}, "the_broken_bond_in_PBE0-D3(BJ)": {"ligand": "OH2", "distances_Å": {"W–O": 2.34}, "bond_order": 0.22, "relaxed_force_constant_N_per_m": 83, "ligand's_intrinsic_charge_e": 0.14, "ligand's_Bader_charge_e": 0.05, "electronic_energy_to_part_the_unrelaxed_fragments_kJ_per_mol": 95, "their_relaxation_afterwards_kJ_per_mol": {"the rest": -1, "the ligand": 0}}, "ceilings_on_the_rate": {"method": "A rough ceiling, as no path was searched: the equilibrium constant, times the rate at which the two products would rejoin if every collision of hard spheres 5 Å across did so, and at most kT/h. A barrier to rejoining, a change of spin or the need to line up makes the real rate lower, perhaps by powers of ten. It's the forward rate alone, in the high-pressure limit, so a small molecule at a reactor's pressure can be far slower, and a surface far faster. The rates aren't checked against measurements, and an error of 10 kJ/mol changes one 8-fold at 300 °C. The methods share their entropies, whose error can be tenfold too, and isn't in the spread.", "200 °C": {"log10_of_the_rate_per_s": {"ωB97M-V": 7.0, "PBE0-D3(BJ)": 7.1, "r²SCAN-D4": 6.6, "ωB97M(2)": 6.4, "CCSD(T)": 6.9}, "spread_across_methods_in_powers_of_ten": 0.6, "in_ωB97M-V": {"set_by": "the products' parting", "ΔH_kJ_per_mol": 84, "log10_of_the_prefactor_of_exp(−ΔH/RT)_per_s": 16.3}}, "300 °C": {"log10_of_the_rate_per_s": {"ωB97M-V": 8.6, "PBE0-D3(BJ)": 8.7, "r²SCAN-D4": 8.3, "ωB97M(2)": 8.2, "CCSD(T)": 8.6}, "spread_across_methods_in_powers_of_ten": 0.5, "in_ωB97M-V": {"set_by": "the products' parting", "ΔH_kJ_per_mol": 83, "log10_of_the_prefactor_of_exp(−ΔH/RT)_per_s": 16.2}}, "400 °C": {"log10_of_the_rate_per_s": {"ωB97M-V": 9.8, "PBE0-D3(BJ)": 9.8, "r²SCAN-D4": 9.5, "ωB97M(2)": 9.4, "CCSD(T)": 9.7}, "spread_across_methods_in_powers_of_ten": 0.5, "in_ωB97M-V": {"set_by": "the products' parting", "ΔH_kJ_per_mol": 81, "log10_of_the_prefactor_of_exp(−ΔH/RT)_per_s": 16.1}}}, "species": [{"species": "W(CO)5(OH2)", "name": "aquapentacarbonyltungsten", "formula": "C5H2O6W", "spin": "singlet", "spins_tried": ["singlet", "triplet", "quintet"], "starts_relaxed": {"by the learned potential": 34, "by DFT, until clearly higher": 3}, "in_PBE0-D3(BJ)": {"bonds_to_the_centre": [{"ligand": "CO", "count": 4, "distances_Å": {"W–C": 2.041}, "bond_order": 0.85, "relaxed_force_constant_N_per_m": 232, "ligand's_intrinsic_charge_e": -0.06}, {"ligand": "CO", "count": 1, "distances_Å": {"W–C": 1.955}, "bond_order": 1.15, "relaxed_force_constant_N_per_m": 358, "ligand's_intrinsic_charge_e": -0.09}, {"ligand": "OH2", "count": 1, "distances_Å": {"W–O": 2.34}, "bond_order": 0.22, "relaxed_force_constant_N_per_m": 83, "ligand's_intrinsic_charge_e": 0.14}], "angles_degrees": {"C–W–C": [88, 89, 90, 177], "C–W–O": [91, 93, 179]}, "centre's_charge_e": {"intrinsic": 0.24, "Bader": 1.54}, "dipole_moment_D": 6.09, "highest_filled_level_eV": -6.35, "orbital_gap_eV": 3.9, "zero_point_energy_kJ_per_mol": 175.5, "entropy_at_298_K_J_per_mol_K": 510, "strongest_harmonic_infrared_bands_[cm⁻¹,km/mol]": [[389, 106], [428, 166], [2036, 1072], [2051, 4865], [3947, 120]], "atoms_Å": "W 0.000 0.000 0.000; C 0.209 1.926 -0.644; O 0.362 2.980 -1.053; C 1.077 -0.576 -1.526; O 1.712 -0.916 -2.422; C 1.720 0.163 1.071; O 2.717 0.232 1.625; C -1.666 -0.201 -1.163; O -2.558 -0.334 -1.861; C -0.142 -1.950 0.554; O -0.185 -3.062 0.819; O -1.315 0.717 1.797; H -1.797 0.019 2.245; H -0.838 1.199 2.476"}}, {"species": "W(CO)5", "name": "pentacarbonyltungsten", "formula": "C5O5W", "spin": "singlet", "spins_tried": ["singlet", "triplet", "quintet"], "starts_relaxed": {"by the learned potential": 42, "by DFT, until clearly higher": 4}, "in_PBE0-D3(BJ)": {"bonds_to_the_centre": [{"ligand": "CO", "count": 4, "distances_Å": {"W–C": 2.04}, "bond_order": 0.85, "relaxed_force_constant_N_per_m": 238, "ligand's_intrinsic_charge_e": -0.05}, {"ligand": "CO", "count": 1, "distances_Å": {"W–C": 1.928}, "bond_order": 1.28, "relaxed_force_constant_N_per_m": 385, "ligand's_intrinsic_charge_e": -0.04}], "angles_degrees": {"C–W–C": [89, 90, 178, 179]}, "centre's_charge_e": {"intrinsic": 0.23, "Bader": 1.46}, "dipole_moment_D": 2.82, "highest_filled_level_eV": -6.98, "orbital_gap_eV": 3.47, "zero_point_energy_kJ_per_mol": 109.6, "entropy_at_298_K_J_per_mol_K": 443, "strongest_harmonic_infrared_bands_[cm⁻¹,km/mol]": [[397, 120], [589, 36], [621, 58], [2041, 1027], [2072, 4832]], "atoms_Å": "W 0.000 0.000 0.000; C 0.939 -1.096 -1.442; O 1.513 -1.698 -2.220; C -0.891 1.103 1.466; O -1.339 1.726 2.309; C 1.702 0.277 0.862; O 2.717 0.443 1.375; C -0.261 -1.689 1.114; O -0.358 -2.623 1.759; C 0.305 1.697 -1.091; O 0.524 2.650 -1.675"}}, {"species": "H2O", "name": "water", "formula": "H2O", "smiles": "O", "spin": "singlet"}], "run_times": ["search over shapes, conformers and spins, with the learned potential OrbMol-v2, 3 runs (3 to 14 atoms): 13 to 158 s each on 4 vCPUs (AMD EPYC).", "PBE0-D3(BJ) relaxations and vibrations, in the DFT code, 2 runs (11 to 14 atoms): 1,379 to 1,902 s each on 8 vCPUs (AMD EPYC).", "single points in four functionals, with PBE0's charges and bond orders, in the DFT code, 2 runs (11 to 14 atoms): 186 to 249 s each on 8 vCPUs (AMD EPYC).", "PBE0-D3(BJ) relaxations and vibrations, in the DFT code (3 atoms): 7 s on 4 vCPUs (AMD EPYC).", "single points in four functionals, with PBE0's charges and bond orders, in the DFT code (3 atoms): 13 s on 4 vCPUs (AMD EPYC).", "PBE0 single points without and with spin–orbit coupling, in the DFT code, 2 runs (11 to 14 atoms): 8 to 26 s each on 8 vCPUs (AMD EPYC, Intel Xeon).", "CCSD(T) in a triple-zeta basis, and MP2 in a quadruple-zeta one, in the DFT code (14 atoms): 578 s on 32 vCPUs (AMD EPYC).", "CCSD(T) in a triple-zeta basis, and MP2 in a quadruple-zeta one, in the DFT code (11 atoms): 418 s on 16 vCPUs (AMD EPYC).", "PBE0 single points without and with spin–orbit coupling, in the DFT code (3 atoms): 3 s on 4 vCPUs (AMD EPYC).", "CCSD(T) in a triple-zeta basis, and MP2 in a quadruple-zeta one, in the DFT code (3 atoms): 3 s on 4 vCPUs (AMD EPYC).", "PBE0-D3(BJ) single points of the two unrelaxed fragments, in the DFT code (11 atoms): 15 s on 8 vCPUs (AMD EPYC)."]}